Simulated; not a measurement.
{"formula": "ZnCr2S4", "space_group": "Fd-3m", "property": "the electronic and static permittivities, Born charges and optical vibrations at Γ", "method": {"name": "the dielectric response, starting from the crystal as relaxed in PBE+D3", "program": "our DFT code", "run_in": "PBE+D3", "as_run": ["Our DFT code calculated the response to a field and the vibrations at Γ by perturbation theory in PBE+D3, for the relaxed crystal, in its magnetic order and averaged over that order's domains. The k-mesh may be coarse for the vibrations. It wasn't refined further, since a small error in their forces would change the static permittivity by under 4%."], "by_quantity": ["birefringence: PBE+D3, of the electrons alone, at long wavelengths; in size", "refractive index: PBE+D3, of the electrons alone, at long wavelengths"], "in_general": "Perturbation theory gives the electronic permittivity and, except in most magnets, the Born charges. Where it can't take the ground state's functional, another stands in. Harmonic vibrations give the ions' part. Against measurements, r²SCAN's electronic permittivity was typically 5% off (HSE06's 2%), at worst 31% high or 66% low, and the top frequency 3%. Across 120 crystals, r²SCAN's static permittivity was typically 4% off below 20, and 21% above. Our DFT code gives the electrons' response and force constants. A repeat uses VASP. Our own scripts take slopes where runs give only forces or Berry phases, impose symmetry and sum rules, find the modes, and apply Gonze and Lee's formulas.", "caveats": ["In our tests r²SCAN's ε∞ was 7% above measurement in GaAs, but 29% in Cu₂O, whose band edge has d states."]}, "caution": "Some of these results are doubtful; see the notes after them.", "structure": {"origin_choice": 2, "cell": {"a": 9.965}, "sites": [["Zn", "8a", 0.125, 0.125, 0.125], ["Cr", "16d", 0.5, 0.5, 0.5], ["S", "32e", 0.2594, 0.2594, 0.2594]], "relaxed_in": "PBE+D3", "starting_structure": "a measured one from the Crystallography Open Database"}, "values": {"electronic_permittivity": 10.65, "static_permittivity": 13.4, "refractive_index": 3.264, "birefringence": 0, "lowest_optical_vibration_at_Γ_in_cm⁻¹": 115, "highest_vibration_at_Γ_without_the_longitudinal_shift_in_cm⁻¹": 380, "highest_vibration_at_Γ_with_the_longitudinal_shift_in_cm⁻¹": 380}, "notes_on_the_results": {"notes": ["Our DFT code calculated the response to a field and the vibrations at Γ by perturbation theory in PBE+D3, for the relaxed crystal, in its magnetic order and averaged over that order's domains. The k-mesh may be coarse for the vibrations. It wasn't refined further, since a small error in their forces would change the static permittivity by under 4%.", "Electronic permittivity ε∞, with the ions held: 10.65. Well below the gap and above the vibrations, the mean gives a refractive index of 3.264. In PBE+D3, whose gaps are usually too narrow, the least direct gap is only 0.90 eV, so the index and the figures that follow from it may be too large. In our tests r²SCAN's ε∞ was 7% above measurement in GaAs, but 29% in Cu₂O, whose band edge has d states.", "Born charges in e, as means over directions: Zn +2.19, Cr +2.14 (principal values +1.45, +1.45 and +3.53), S −1.62.", "Static permittivity, with the ions free and the cell held: 13.4. Of the 2.70 that the ions add to the mean, 1.76 comes from the vibration at 319 cm⁻¹ (kinetic energy 52% Cr and 48% S), 0.35 from that at 115 cm⁻¹ (45% Zn, 29% Cr and 26% S) and 0.34 from that at 369 cm⁻¹ (66% S and 31% Cr). The polar vibrations' mean frequency, weighted by what each adds and taken over inverse squares, is 230 cm⁻¹.", "Optical vibrations at Γ, without the longitudinal shift, in cm⁻¹: 115* (×3), 130 (×3), 135 (×3), 193 (×2), 237 (×3), 240* (×3), 249 (×2), 268, 284 (×3), 295 (×3), 301 (×2), 319* (×3), 346 (×3), 369* (×3), 374, 380. Those marked * are infrared-active. The lowest one's kinetic energy is 45% Zn, 29% Cr and 26% S, and the highest one's 100% S. With the field that a long polar wave brings, the polar vibrations reach 379 cm⁻¹ at most, so the highest frequency is still the 380 of one that isn't polar."], "on_the_method": {"caveats": ["In PBE+D3, whose gaps are usually too narrow, the least direct gap is only 0.90 eV, so the index and the figures that follow from it may be too large.", "D3's coefficients change steeply with this crystal's size, which may have given it a false cell, energy, modulus or magnetic order."]}}, "run_times": {"this_calculation": ["Our DFT code, PBE+D3 DFPT Γ-point phonons, permittivity and Born charges with their ground state (28 atoms, 64 k-points, 240-point k-mesh for the field's response in a reduced basis, spin-polarised): 23 min on 32 vCPUs (AMD EPYC)."]}}